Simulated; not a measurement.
{"formula": "La2SnBi6", "space_group": "C2/m", "property": "electric field gradients and quadrupole couplings", "method": {"name": "r²SCAN+rVV10", "program": "dft", "known_error": "In our tests on 74 crystals, 83 quadrupole couplings of various elements lay typically 10% from the measured ones, and within 25% four times in five, though small ones can be far off."}, "notes": ["The gradients are for atoms at rest. Vzz is the tensor's principal value of largest size. A coupling is the size of eQVzz/h, for the isotope's tabulated quadrupole moment Q (Stone, IAEA, INDC(NDS)-0833, 2021, and for Bi arXiv:2503.19488). A site's number counts its element's sites in the structure's order. The gradients are calculated with harder PAW data than usual, which can change the gradients at elements other than Bi by about a tenth.", "Spin–orbit coupling is left out, which can move the gradients at and beside Sn and Bi. In our tests it moved some heavy elements' by next to nothing, and Bi's in Bi₂Se₃ by over half."], "caution": "Some of these results are doubtful; see the notes after them.", "values": {"sites": {"La": {"Vzz_1e21_V_per_m2": 2.53, "asymmetry": 0.94, "isotope": "139La", "quadrupole_coupling_size_MHz": 12.6, "highest_NQR_line_MHz": 2.44}, "Sn": {"Vzz_1e21_V_per_m2": 27.4, "asymmetry": 0.25}, "Bi1": {"Vzz_1e21_V_per_m2": 46.3, "asymmetry": 0.72, "Vzz_axis": "towards a neighbouring Bi", "isotope": "209Bi", "quadrupole_coupling_size_MHz": 472, "highest_NQR_line_MHz": 75.3}, "Bi2": {"Vzz_1e21_V_per_m2": -47.5, "asymmetry": 0.14, "Vzz_axis": "along a", "isotope": "209Bi", "quadrupole_coupling_size_MHz": 485, "highest_NQR_line_MHz": 80.7}, "Bi3": {"Vzz_1e21_V_per_m2": -36.6, "asymmetry": 0.64, "Vzz_axis": "at 89° to its shortest bond (to Bi)", "isotope": "209Bi", "quadrupole_coupling_size_MHz": 373, "highest_NQR_line_MHz": 60.1}}}, "structure": {"cell": {"a": 17.052, "b": 4.568, "c": 8.375, "beta": 118.27}, "sites": [["La", "4i", 0.4406, 0, 0.6751], ["Sn", "2a", 0, 0, 0], ["Bi", "4i", 0.0919, 0, 0.6599], ["Bi", "4i", 0.2147, 0, 0.3251], ["Bi", "4i", 0.338, 0, 0.9632]], "relaxed_in": "r²SCAN+rVV10", "starting_structure": "a calculated one from the Alexandria database"}, "ground_state": {"method": "r²SCAN+rVV10", "program": "dft", "energy_above_hull_meV_per_atom": 81, "magnetic_order": "none"}, "notes_on_the_results": {"notes": ["By Löwdin's projections, Bi1's p orbital along the axis of Vzz holds 0.95 electrons, and the two across it 1.18 each on average; Bi2's p orbital along the axis of Vzz holds 1.23 electrons, and the two across it 1.01 each on average; Bi3's p orbital along the axis of Vzz holds 1.14 electrons, and the two across it 0.96 each on average. These counts move charge from anions to cations, so they compare only between sites with like neighbours, and to about 0.03 electron. In our tests such counts followed large changes of a gradient, but not always those of about 10%.", "At La and Sn, a coarser mesh of k-points may change the gradient by up to a quarter, or by 0.04 × 10²¹ V/m² where it is small.", "Where the asymmetry is near 1, Vzz's sign and axis say little."]}, "run_times": {"this_property": ["r²SCAN+rVV10 single point with electric field gradients, 2 runs (9 atoms, 800 eV cutoff): 78 s (768 k-points) and 1.9 min (1,500 k-points) on 16 vCPUs (AMD EPYC).", "r²SCAN+rVV10 single point (9 atoms, 324 k-points): 22 s on 16 vCPUs (AMD EPYC).", "Together these used 58 vCPU-minutes."]}}